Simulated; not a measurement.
{"step": "Al(CH3)2Cl* → Al(CH3)Cl* + CH3*", "covered_by": "chd*, 3 in the cell, or 1.9 a nm²", "abbreviations": {"chd": "1,3-cyclohexadiene, C6H8"}, "face": "RuAl(100)", "about": "Part of a network of reactions for the thermal atomic layer deposition of RuAl on itself. The slab was cut from the crystal at rev-vdW-DF2's lattice (a = 2.993 Å), and is 8.8 Å thick, with its lowest 57% of atoms held and Al outermost. In rev-vdW-DF2 it had the lowest surface energy of 8 endings of 5 low-index faces that aren't polar, each in its smallest cell, at chemical potentials midway between those of the film's equilibria with its two neighbouring solids. In rev-vdW-DF2's tests of this slab with Cl, CO and an adatom, a finer k-mesh than the energies' moved an energy of adsorption by up to 0.02 eV (0.9%), a wider cell (where the site was the same) by 0.02 eV (0.9%), and more held layers by 0.02 eV (1.2%), where the percentages are of those energies' mean size.", "method": "Plane-wave PAW DFT in our DFT code. rev-vdW-DF2 made the structures and vibrations, from starts that learned potentials proposed, and r²SCAN+rVV10, optB88-vdW and RPBE are single points on those structures. optB88-vdW is close kin to rev-vdW-DF2, so their agreement shows little. RPBE has no dispersion, so it binds large fragments too weakly, to the slab and to each other. A star marks what is adsorbed. Energies are electronic, with no zero-point energy unless they say so. PET-MAD ran with D3 dispersion. The slab is Al72Ru54, with its lowest 72 atoms held, in a cell of 1.61 nm² by 27.5 Å, with a dipole correction. Its k-mesh is 2×2 shifted for structures and 3×3 for energies, which are extrapolated from a Gaussian smearing of 0.2 eV. Each energy had a search for lower electronic states. rev-vdW-DF2's also tested for a magnet, and the other methods have spin only where it found one. In a bond or a structure the slab's atoms are marked (s) and the layer's (l), and z is from the slab's highest atom under the layer alone. Atoms count as bonded within 1.22 times the sum of their covalent radii plus 0.1 Å, and hollows of different stacking aren't told apart. Wavenumbers are with the slab held still, so by the reduced mass the stretch of a bond to one of its atoms is too low, by up to about half where that atom is much the lighter. The layer is held still too, so the stretch of a heavy atom's bond to one of its light atoms can be several times too low. The layer's copies are spectators, and whatever the equation names is added to them. Every structure has that same count, which stay whole on the slab but are arranged anew, and its energy is taken against the layer alone, as its own search arranged it, which needn't be the lowest way. What is added can squeeze the spectators into the rest of a small cell, which can cost more than on a wide face at this coverage. Only a metal atom that is added, bare or in a complex, may bond to spectators, and not if one of its ligands is their like. Any other bond to one counts as another species, and so as another step. Whether such a layer would form, or last at a process's temperature, isn't tested here. Each reactant and product is at its lowest found, in a cell of its own with the whole layer. But Al(CH3)2Cl* was sought by landing the free molecule, so a lower form may lie behind a barrier. A path may pass through such a form, and the values still count from the given one.", "the_layer_alone_in_rev-vdW-DF2": {"copies_by_their_bonds": {"C to 1 Al (×4)": 2, "C to 1 Al (×3)": 1}}, "search": "The learned potential PET-MAD began 18 scans and 40 guesses with the bonds half made, tried tops in 80 further arrangements of the spectators, and refined the lowest. DFT tried 3 of its lowest paths, and a lower one may exist. Moves between sites, of the spectators too, are taken to be faster than the step.", "known_errors": ["Against 15 barriers of small molecules on Ru, Rh, Ir and NiAl, derived from measurements (three are those of functionals that match molecular beams, one of them RPBE), the mean absolute error was 0.41 eV (46% of the mean size) in rev-vdW-DF2, 0.50 (55%) in r²SCAN+rVV10, 0.35 (39%) in optB88-vdW and 0.16 (18%) in RPBE. On average rev-vdW-DF2 put the 7 from the gas 0.56 eV (77%) too low, the 5 splittings on the surface 0.29 eV (31%) too low and the 3 recombinations 0.28 eV (22%) too high. In rev-vdW-DF2, 29 differences between them of over 0.2 eV (0.87 on average) were 58% off, and 86% had the right sign. So rev-vdW-DF2 missed our pass mark (0.2 eV and 25%, with differences under 50% off and 85% right in sign). RPBE met it. Trends between faces are barely tested. No measured case had a halogen, a precursor or a large ligand, or was on Mo or a silicide.", "In all 26 whole reactions that were checked against tabulated enthalpies (of metal halides, carbonyls and RuO₄), all four methods put the way from the gaseous precursor to the film too far uphill, by a mean 1.6 to 1.9 eV a molecule (47% to 57% of the mean size). Their spread doesn't show this error, and how it's shared among the steps is unknown.", "That check is of clean faces. Among spectators only two values were checked, water's binding among O on Ru and CO's barrier to burning among O on Rh (with 0.44 of a layer, against the measured 0.5), and the mean absolute error was 0.18 eV (20% of the mean size) in rev-vdW-DF2, 0.33 (37%) in r²SCAN+rVV10, 0.18 (21%) in optB88-vdW and 0.27 (30%) in RPBE. These are too few for a pass.", "A lower arrangement may exist. A fragment that is no step's reactant has seldom had such a start.", "Of 161 random states and tops on covered faces, a search twice as long from another seed found one lower by over 0.1 eV for 29 (18%), by 1.12 eV at most, and only a higher one for 25. It found one for 1 of the 2 that had none.", "In 14 random cases with no spin in the narrower cells, VASP's r²SCAN+rVV10 gave the saddles' heights over their two ends within 0.008 eV of this program's on average (1.0% of their mean size), and 0.04 eV at worst."], "outcome": "The top is a saddle that was converged on DFT's forces, with a negative curvature along its mode. DFT relaxations from its two sides gave the structures before and after it. Those could stop at 0.05 eV/Å, so either may be a shelf and no true minimum.", "top_above_the_reactants_eV": {"covered": {"rev-vdW-DF2": 0.97, "r²SCAN+rVV10": 1.15, "optB88-vdW": 0.92, "RPBE": 0.92, "range": "0.23 eV, 23% of their mean size (0.23 eV without RPBE)"}, "clean": {"rev-vdW-DF2": 0.88, "r²SCAN+rVV10": 1.2, "optB88-vdW": 0.81, "RPBE": 0.79}}, "top_above_the_free_molecule_eV": {"covered": {"rev-vdW-DF2": -0.86, "r²SCAN+rVV10": -0.89, "optB88-vdW": -0.95, "RPBE": 0.44, "range": "1.39 eV, 177% of their mean size (0.09 eV without RPBE)", "signs": "differ, but only by RPBE's"}, "clean": {"rev-vdW-DF2": -0.9, "r²SCAN+rVV10": -0.75, "optB88-vdW": -0.98, "RPBE": -0.1}}, "rise_of_the_top_from_the_clean_face_eV": {"rev-vdW-DF2": 0.04, "r²SCAN+rVV10": -0.13, "optB88-vdW": 0.03, "RPBE": 0.53, "range": "0.66 eV, 362% of their mean size (0.17 eV without RPBE)", "signs": "differ"}, "entrance": "PET-MAD pressed the molecule through the layer onto the slab and lifted it off in several ways, and DFT relaxed only the highest point of the lowest one or two, with the height of its centre held and springs that keep its bonds from stretching far, which can raise it. A point whose layer then moved by over 0.8 Å is passed over, so the easiest way in may be lower. It lay 4.3 Å from the slab, and at -0.29 eV against the free molecule in rev-vdW-DF2. So no clear barrier over the gas was seen, but the potential may hide one further in.", "rates": {"about": "By transition-state theory, at kT/h over the highest in free energy of the top and the two sides, with no tunnelling, diffusion or count of equivalent paths. Where two fragments meet, a constant is per site, and is to be multiplied by both coverages. The adsorbate's atoms vibrate harmonically on a rigid slab, with imaginary modes and those under 50 cm⁻¹ raised to that, which understates the entropy of what is loosely bound. They leave out the layer's own vibrations and the entropy of its arrangements. The products apart have no energy here, so no rise to them is counted.", "°C": [200, 300, 400], "forward": {"rev-vdW-DF2_zero_point_change_to_the_top_eV": -0.05, "rev-vdW-DF2_prefactor_over_the_top_at_300_°C_per_s": "2.1e+13", "log10_rate_constant_per_s": {"rev-vdW-DF2": [3.5, 5.2, 6.5], "r²SCAN+rVV10": [1.5, 3.6, 5.1], "optB88-vdW": [4.0, 5.6, 6.8], "RPBE": [4.0, 5.7, 6.8], "range": [2.5, 2.1, 1.7], "range_without_RPBE": [2.5, 2.0, 1.7]}}, "from_the_gas": {"about": "Of an ideal gas that is trapped at every collision, and then either leaves or takes this step, on 15 sites a nm². It assumes a free way to where the path begins, which may be a ready hole in the layer, so the real chance may be orders of magnitude lower.", "collisions_per_site_and_s_at_10_Pa": [8400.0, 7600.0, 7000.0], "log10_chance_per_collision_if_the_way_in_is_free": {"rev-vdW-DF2": [0.0, 0.0, 0.0], "r²SCAN+rVV10": [0.0, 0.0, 0.0], "optB88-vdW": [0.0, 0.0, 0.0], "RPBE": [-10.4, -9.5, -8.8], "range": [10.4, 9.5, 8.8], "range_without_RPBE": [0.0, 0.0, 0.0]}}}, "in_rev-vdW-DF2": {"apart": {"Al(CH3)2Cl*": "Al to 4 Al and 1 Ru; C to 1 Al; Cl to 1 Al", "CH3*": "C to 1 Al"}, "along_the_path": {"before": {"eV_against_the_top_on_the_structures_mesh": -0.97, "parting_Al1–C6_Å": 2.1, "bonded": "Al to 4 Al and 1 Ru; C to 1 Al; Cl to 1 Al"}, "top": {"eV_against_the_top_on_the_structures_mesh": 0.0, "parting_Al1–C6_Å": 3.52, "bonded": "Al to 4 Al and 1 Ru; C to 2 Al; Cl to 1 Al"}, "after": {"eV_against_the_top_on_the_structures_mesh": -0.48, "parting_Al1–C6_Å": 4.45, "bonded": "Al to 4 Al and 1 Ru; C to 1 Al; Cl to 1 Al"}}, "at_the_top": {"bonds_to_the_slab_Å": {"Al1–Ru(s)": [2.42], "Al1–Al(s)": [2.84, 2.86, 2.86, 2.87], "C6–Al(s)": [2.24, 2.37], "Cl10–Al(s)": [2.49]}, "own_bonds_Å": {"Al1–C2": 1.98, "Al1–Cl10": 2.3}, "bader_charge_e": -0.45, "bader_charges_e": {"Al1": 1.92, "C2": -0.72, "C6": -0.79, "Cl10": -0.87}, "work_function_eV": {"the_layer_alone": 3.58, "with_it": 3.71}, "wavenumbers_cm-1": "195i 45i 60 91 104 156 164 175 231 251 264 313 342 358 584 608 617 643 1146 1166 1382 1394 1396 1400 2847 2914 2921 2987 3004 3021", "to_the_nearest_spectators_Å": ["H7–H(l) 2.01", "Cl10–H(l) 2.84", "Cl10–H(l) 2.99"], "structure_Å": "Al1 0.00 0.00 1.45; C2 -1.18 0.18 3.03; H3 -1.84 -0.70 3.16; H4 -1.83 1.07 2.95; H5 -0.59 0.28 3.95; C6 1.40 3.22 1.76; H7 1.88 4.15 2.15; H8 2.04 2.40 2.09; H9 0.46 3.18 2.34; Cl10 2.11 -0.25 2.34; Ru(s) 0.06 0.06 -0.96; Al(s) 0.16 2.40 -0.10; Al(s) -2.28 0.01 -0.28; Al(s) 0.07 -2.28 -0.27; Al(s) 2.36 -0.04 -0.13; Al(s) 2.08 4.14 -0.17; H(l) 0.22 5.27 2.29; H(l) 4.41 -1.89 2.55; H(l) 4.65 1.07 3.22"}}, "notes": ["Some of the clean face's values are from a cell of another width."], "run_times": ["a search for a fragment's layers with the learned potential PET-MAD (252 atoms): 9,763 s on 16 vCPUs (AMD EPYC).", "anneals by molecular dynamics, and relaxations with a learned potential, and not DFT (168 atoms): 52 s on one shared H100.", "relaxations with a learned potential, and not DFT (168 atoms): 2 s on one shared H100.", "rev-vdW-DF2 relaxation of a slab in our DFT code, 5 runs (168 atoms): 242 to 448 s each on 16 vCPUs (AMD EPYC, Intel Xeon).", "rev-vdW-DF2 single point on a slab in our DFT code, with a search for lower electronic states, 3 runs (168 to 178 atoms): 46 to 397 s each on 16 vCPUs (AMD EPYC).", "a search for a fragment's poses with the learned potential PET-MAD (136 atoms): 870 s on 16 vCPUs (AMD EPYC).", "a search for a step's saddles with the learned potential PET-MAD, 2 runs (136 to 178 atoms): 2,246 to 4,499 s each on 16 vCPUs (Intel Xeon).", "a search for a fragment's poses among spectators with the learned potential PET-MAD (178 atoms): 2,220 s on 16 vCPUs (Intel Xeon).", "rev-vdW-DF2 search for a saddle and its ends in our DFT code, with the learned potential PET-MAD choosing the steps (178 atoms): 2,243 s on 16 vCPUs (Intel Xeon).", "r²SCAN+rVV10 single point on a slab in our DFT code, with a search for lower electronic states, 2 runs (168 to 178 atoms): 254 to 570 s each on 16 vCPUs (AMD EPYC, Intel Xeon).", "optB88-vdW single point on a slab in our DFT code, with a search for lower electronic states, 2 runs (168 to 178 atoms): 90 to 152 s each on 16 vCPUs (AMD EPYC).", "RPBE single point on a slab in our DFT code, with a search for lower electronic states, 2 runs (168 to 178 atoms): 68 to 110 s each on 16 vCPUs (AMD EPYC).", "rev-vdW-DF2 force constants of an adsorbate by finite differences in our DFT code, 2 runs (178 atoms): 777 to 1,853 s each on 16 vCPUs (AMD EPYC, Intel Xeon)."]}